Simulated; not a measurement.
{"formula": "SrB2S3O13", "space_group": "Pnma", "property": "refractive index and optical absorption", "method": {"name": "r²SCAN by independent particles, moved to HSE06's gap, without excitons, local fields, phonons or spin–orbit coupling", "program": "dft", "known_error": "In our tests on 54 crystals with direct gaps over 1.2 eV, it missed the refractive index measured below the gap by 3% on average, while Abbe numbers were about a quarter too high, and absorption near the edge was often only half the measured."}, "notes": ["The onsets share the error of HSE06's gap. In our tests on 19 crystals other than halides to which it gave over 6 eV, HSE06 missed the measured gap, mostly an edge of absorption, by 0.65 eV on average, and was usually too narrow.", "The remaining notes are on the crystal's structure and ground state.", "The gap in r²SCAN is typically 20 to 30% too narrow, by our tests."], "values": {"refractive_index_at_long_wavelengths": 1.6, "electronic_permittivity": 2.57, "refractive_index_at_589_nm": 1.61, "refractive_index_at_589_nm_by_polarisation": {"along a": 1.62, "along b": 1.62, "along c": 1.61}, "birefringence_at_long_wavelengths": 0.006, "birefringence_at_589_nm": 0.006, "abbe_number": 91, "onset_of_direct_absorption_at_1_per_μm_eV": 9.45, "onset_above_band_gap_eV": 0.87, "onset_of_direct_absorption_at_10_per_μm_eV": 9.73, "direct_absorption_at_589_nm_per_μm": 0, "efficiency_of_an_ideal_solar_cell_0.5_μm_thick_by_direct_absorption_percent": 0.0}, "structure": {"cell": {"a": 16.657, "b": 12.152, "c": 4.402}, "sites": [["Sr", "4c", 0.2179, 0.25, 0.03], ["B", "8d", 0.0811, 0.6471, 0.5689], ["S", "4c", 0.05, 0.25, 0.6365], ["S", "8d", 0.1523, 0.5601, 0.0618], ["O", "4c", 0.0529, 0.25, 0.9611], ["O", "4c", 0.1299, 0.25, 0.5072], ["O", "4c", 0.3799, 0.25, 0.0403], ["O", "8d", 0.0045, 0.1498, 0.5187], ["O", "8d", 0.0794, 0.6012, 0.8857], ["O", "8d", 0.1233, 0.5601, 0.3902], ["O", "8d", 0.1703, 0.0519, 0.9867], ["O", "8d", 0.2182, 0.6368, 0.0248]], "relaxed_in": "r²SCAN", "starting_structure": "a calculated one from the Open Quantum Materials Database"}, "ground_state": {"method": "r²SCAN", "program": "dft", "energy_above_hull_meV_per_atom": 0, "magnetic_order": "none"}, "notes_on_the_results": {"notes": ["Every transition is moved up by 1.26 eV, which makes the least direct gap 8.60 eV, as in HSE06. That is also its band gap, to within 0.02 eV.", "The transition across r²SCAN's least direct gap, at Γ, is forbidden or nearly so: its Kane energy 2|p|²/m is under 0.01 eV. The first transition at that point whose mean Kane energy is 1 eV or more lies 1.43 eV higher.", "Direct absorption that is under 1 per μm, but can still matter in a thick piece, begins at the least direct gap of 8.60 eV.", "Some polarisation reaches 1 per μm at 9.32 eV, and at 9.53 eV all of them do, a spread of 0.21 eV. By axis, it is first reached at 9.53 eV along a, 9.32 eV along b and 9.52 eV along c.", "Up to 16 eV, the mean ε₂, smoothed by 0.1 eV, has a peak of 3.8 at 12.0 eV."]}, "run_times": {"this_property": ["HSE06 single point with band energies (76 atoms, 10 k-points, bands at 6 k-points): 77 s on 32 vCPUs (Intel Xeon).", "r²SCAN single point with independent-particle optics (76 atoms, 20 k-points, 10-point k-mesh for the optics, 472 bands, k·p interpolation between the k-points): 2.4 min on 16 vCPUs (Intel Xeon).", "r²SCAN single point with independent-particle optics (76 atoms, 20 k-points, 1 k-point for the optics, 173 empty bands): 46 s on 16 vCPUs (Intel Xeon).", "Together these used 91 vCPU-minutes."]}}